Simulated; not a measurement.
{"material": "amorphous SiO₂/largely crystalline HfO₂ with an oxide layer of 50% Ta and 50% Y, at 3.6×10¹⁴ cations/cm²", "family": "thinner and thicker dipole layers between amorphous silica and largely crystalline hafnia", "design": {"dopant": "Y", "codopant": "Ta", "share": 50, "cations": 4}, "added_cations_1e14_per_cm2": {"Ta": 1.81, "Y": 1.81}, "method": "Learned potentials made this structure. NEP89 quenched the two films, and PET-MAD relaxed them, and then, with every mass set to 25 u, melted the middle of the stack at 5000 K, held it at 3200 K for 4.5 ps, cooled it to 1400 K in 9 ps and then to 100 K, and relaxed it. r²SCAN at 500 eV (PAW, Γ point, dipole correction) then relaxed it for up to 12 steps, towards 0.12 eV/Å. Atoms tagged 0 stayed where the potentials put them, and those tagged 2 moved as one body. The undoped stacks' and crystalline oxides' values were calculated beforehand in the DFT code, with the same PAW files. A threshold shift is the vacuum step of a blank, which is the same stack with a layer of HfO₂, less this stack's. The blank's layer has as many cations as this one. What HSE06 adds to the blank is taken from a blank with eight. No cell was tested for whether bonds still join the silica to the hafnia.", "check_against_measurements": "At this dose the method failed its check. With La, Al and Y, mean shifts from the blank were 0.165 V off, where predicting no shift gives 0.166, though the three came out in the measured order. From the stack with no layer, which wasn't the check's zero, they were 0.05 V off. The measured values were interpolated or scaled from other doses, and the other elements and quantities are unchecked at this one. Measured with Ta alone, in other stacks: about +0.1 V from a cap of unknown dose (Sato et al., VLSI Symposium 2008). Measured with Y alone, in other stacks: −0.14 V for 0.1 nm of its oxide, and −0.22 V for 0.7 nm (Zheng et al., IEEE Transactions on Electron Devices, 2022).", "limits": "There is no silicon channel, gate metal or fixed charge, and the layer was put at the interface by hand. The potentials have no explicit long-range electrostatics. PET-MAD's energies favour large dipoles more than r²SCAN's do, so it probably exaggerates differences between layers. The slab's free faces can set its gap. The melt's height is fixed by an assumed volume for each oxide, which the added thickness mostly repeats.", "note": "This is one small glass. Its step scatters from glass to glass by 0.6 to 1.2 V, depending on the layer, so only the mean of many is a prediction. A state's shares are as the DFT code divides it among the atoms, and another division would give other shares.", "zero_of_the_shifts": "The blank only adds HfO₂ to HfO₂, which should shift nothing, yet its vacuum step lies 0.21 ± 0.05 V from that of the stack with no layer, for an unknown cause. So the zero of these shifts is unsure by about that much, and those from the blank were mostly more negative than the measured ones. This layer's mean shift is negative from the blank and positive from the stack with no layer, so the calculation doesn't show which way it moves a threshold.", "threshold_shift_of_all_cells_V": {"mean": -0.13, "standard_error": 0.082, "cells": 127, "mean_from_the_stack_with_no_layer": 0.084}, "r2SCAN": {"vacuum_step_hafnia_less_silica_eV": -1.355, "slab_gap_eV": 3.965, "highest_filled_state_shares": {"O": 0.96, "Si": 0.0, "Hf": 0.04, "Y": 0.0, "Ta": 0.0}, "lowest_empty_state_shares": {"O": 0.36, "Si": 0.02, "Hf": 0.14, "Y": 0.01, "Ta": 0.47}, "threshold_shift_V": -0.351, "largest_force_left_eV_per_angstrom": 0.106, "dopants": {"Ta": {"effective_coordination_number": 5.18, "oxygen_bond_angstrom": 1.944, "share_of_its_oxygens_on_Si": 0.36, "share_of_its_oxygens_on_Hf": 0.73}, "Y": {"effective_coordination_number": 5.24, "oxygen_bond_angstrom": 2.229, "share_of_its_oxygens_on_Si": 0.36, "share_of_its_oxygens_on_Hf": 0.91}}, "Si_O_Si_bridges": 43, "oxygens_on_one_Si": 10, "O_O_bonds": 0}, "structure_from_the_learned_potentials": {"cell_angstrom": [10.5, 10.5, 28.0], "elements": "O O O O O Si Si O Si Si Si Si O O O O O O Si O O O Si O Si Si O Si Si O O O O O O Si O O O O Si O O O O Si Si Si O O O Si Si Si O O O O O O O Si O O O Si O O Si Si O O Hf Hf O Hf Hf O Hf O O O O O Hf O O O O Hf O O Hf Hf Hf Hf Hf O Hf O O Hf Hf O O O O O O O O Hf O O Hf O Hf O O O O O Hf O O Hf O O O O O Hf O O O O Hf O Hf O O O Hf O O Y O O O Y O O O O Ta Ta", "tags": "111000101010110100111100010011000101110011101011010100111101110001110000212121122211121111122121111122212111222222222221211111122122211121121222111111111111", "positions_angstrom": [[7.549, 0.611, 9.98], [1.216, 8.005, 9.435], [9.616, 8.725, 13.172], [3.056, 2.138, 5.25], [9.836, 2.84, 7.543], [6.588, 8.017, 8.499], [9.174, 8.037, 11.74], [6.633, 6.939, 7.295], [2.118, 9.291, 9.76], [5.746, 5.693, 6.807], [5.706, 3.678, 11.332], [9.728, 3.36, 5.988], [9.128, 9.168, 10.553], [7.059, 2.215, 15.206], [7.892, 8.933, 8.345], [0.944, 10.314, 10.208], [4.562, 0.267, 6.417], [6.863, 2.815, 7.483], [6.372, 6.729, 11.393], [2.744, 1.415, 11.108], [6.754, 2.519, 11.796], [6.399, 7.299, 9.887], [1.737, 2.535, 6.084], [1.404, 1.349, 7.16], [3.181, 6.99, 6.663], [1.822, 6.549, 9.151], [0.522, 5.616, 8.492], [4.098, 9.515, 7.284], [9.01, 9.122, 14.597], [10.203, 3.469, 14.181], [2.936, 9.624, 8.435], [5.341, 8.984, 8.173], [10.031, 4.957, 6.113], [0.332, 1.685, 12.133], [1.696, 6.51, 6.262], [1.16, 1.305, 10.782], [3.115, 9.274, 11.058], [1.589, 6.091, 13.196], [3.284, 7.019, 8.297], [5.412, 4.876, 8.169], [0.55, 3.108, 12.865], [0.57, 2.135, 9.548], [6.454, 5.091, 11.271], [1.871, 3.975, 6.852], [4.444, 3.768, 12.373], [6.883, 3.196, 5.888], [0.915, 5.811, 11.764], [3.664, 3.573, 13.798], [3.531, 8.483, 6.161], [0.374, 4.273, 11.757], [0.426, 2.668, 5.128], [3.628, 0.181, 11.754], [5.512, 3.273, 8.283], [0.095, 1.511, 8.115], [10.247, 6.869, 11.42], [5.148, 0.434, 11.254], [2.062, 3.163, 13.546], [2.092, 5.892, 10.605], [6.562, 4.777, 5.758], [3.328, 0.108, 13.328], [7.277, 0.255, 12.637], [8.593, 10.047, 9.253], [9.449, 0.382, 8.017], [4.343, 6.039, 6.083], [8.344, 2.953, 5.28], [6.672, 0.97, 11.299], [5.314, 3.042, 9.868], [5.071, 7.163, 12.167], [0.892, 5.282, 6.953], [4.426, 1.811, 6.041], [4.299, 2.592, 7.464], [5.72, 2.302, 5.193], [7.545, 1.785, 22.442], [0.596, 10.476, 18.251], [2.292, 0.642, 22.862], [7.603, 8.673, 18.735], [4.044, 1.792, 22.442], [2.832, 8.55, 15.188], [5.834, 8.448, 16.099], [2.289, 5.896, 22.87], [0.542, 3.045, 20.863], [9.292, 8.335, 22.811], [8.67, 5.26, 16.719], [5.177, 7.058, 15.107], [1.252, 4.936, 15.072], [5.797, 0.642, 22.865], [10.176, 6.104, 15.034], [1.718, 1.572, 18.768], [0.547, 8.311, 17.847], [7.688, 1.322, 18.684], [6.632, 7.394, 17.569], [0.54, 5.571, 21.055], [4.04, 7.046, 22.439], [4.143, 0.261, 18.652], [9.293, 9.703, 21.333], [5.379, 2.589, 16.637], [3.271, 0.064, 15.358], [4.528, 4.239, 17.028], [7.78, 5.212, 18.487], [4.216, 9.406, 17.097], [9.29, 5.894, 22.872], [0.542, 1.788, 22.442], [5.794, 9.706, 21.337], [9.666, 1.742, 17.94], [5.792, 5.898, 22.869], [2.238, 4.438, 19.194], [7.374, 8.938, 14.714], [2.395, 9.654, 19.057], [7.545, 0.32, 21.044], [5.792, 3.084, 22.817], [9.293, 3.08, 22.825], [2.291, 9.709, 21.333], [2.289, 8.337, 22.805], [0.541, 8.297, 20.852], [7.543, 7.042, 22.442], [0.541, 0.324, 21.047], [9.292, 4.452, 21.35], [7.552, 3.043, 20.863], [5.788, 8.338, 22.811], [3.81, 1.345, 16.95], [4.043, 8.298, 20.853], [8.901, 6.995, 18.524], [0.689, 3.223, 18.678], [5.655, 1.686, 18.585], [7.393, 10.323, 17.386], [2.446, 8.172, 17.214], [9.381, 4.285, 19.226], [7.547, 8.292, 20.855], [4.041, 5.57, 21.056], [9.51, 8.417, 15.932], [4.046, 0.324, 21.049], [5.792, 4.458, 21.347], [2.294, 3.083, 22.817], [1.54, 10.411, 16.482], [7.39, 3.117, 17.611], [5.905, 4.912, 19.264], [0.54, 7.044, 22.439], [3.363, 4.97, 14.588], [4.02, 5.208, 18.643], [9.291, 0.637, 22.863], [3.703, 6.993, 18.125], [7.544, 5.57, 21.055], [2.289, 4.456, 21.346], [4.044, 3.045, 20.86], [5.82, 9.647, 19.286], [9.073, 3.12, 16.081], [5.412, 10.399, 15.095], [1.488, 6.325, 16.656], [9.168, 9.994, 19.211], [3.625, 7.059, 13.671], [4.346, 2.475, 14.744], [9.0, 0.261, 14.825], [0.674, 3.759, 16.688], [7.754, 7.325, 12.023], [7.095, 0.489, 14.47], [10.052, 6.835, 16.804]]}, "structure_after_r2SCAN": {"cell_angstrom": [10.5, 10.5, 28.0], "elements": "O O O O O Si Si O Si Si Si Si O O O O O O Si O O O Si O Si Si O Si Si O O O O O O Si O O O O Si O O O O Si Si Si O O O Si Si Si O O O O O O O Si O O O Si O O Si Si O O Hf Hf O Hf Hf O Hf O O O O O Hf O O O O Hf O O Hf Hf Hf Hf Hf O Hf O O Hf Hf O O O O O O O O Hf O O Hf O Hf O O O O O Hf O O Hf O O O O O Hf O O O O Hf O Hf O O O Hf O O Y O O O Y O O O O Ta Ta", "tags": "111000101010110100111100010011000101110011101011010100111101110001110000212121122211121111122121111122212111222222222221211111122122211121121222111111111111", "positions_angstrom": [[7.744, 0.526, 10.017], [1.331, 7.942, 9.567], [10.005, 8.587, 13.058], [3.056, 2.138, 5.25], [9.836, 2.84, 7.543], [6.588, 8.017, 8.499], [9.476, 7.884, 11.663], [6.633, 6.939, 7.295], [2.24, 9.24, 9.813], [5.746, 5.693, 6.807], [5.942, 3.631, 11.287], [9.728, 3.36, 5.988], [9.326, 8.993, 10.456], [7.595, 2.07, 15.219], [7.892, 8.933, 8.345], [1.068, 10.241, 10.291], [4.562, 0.267, 6.417], [6.863, 2.815, 7.483], [6.62, 6.684, 11.366], [2.926, 1.363, 11.025], [7.022, 2.494, 11.703], [6.491, 7.305, 9.892], [1.737, 2.535, 6.084], [1.404, 1.349, 7.16], [3.181, 6.99, 6.663], [1.874, 6.497, 9.149], [0.522, 5.616, 8.492], [4.098, 9.515, 7.284], [9.535, 8.996, 14.534], [10.63, 3.402, 14.222], [2.936, 9.624, 8.435], [5.341, 8.984, 8.173], [10.031, 4.957, 6.113], [0.606, 1.579, 12.196], [1.696, 6.51, 6.262], [1.319, 1.247, 10.769], [3.321, 9.25, 11.037], [2.062, 5.917, 13.124], [3.284, 7.019, 8.297], [5.412, 4.876, 8.169], [0.944, 2.979, 12.909], [0.614, 2.049, 9.57], [6.661, 5.055, 11.196], [1.871, 3.975, 6.852], [4.758, 3.682, 12.403], [6.883, 3.196, 5.888], [1.258, 5.658, 11.758], [4.074, 3.39, 13.847], [3.531, 8.483, 6.161], [0.76, 4.11, 11.778], [0.426, 2.668, 5.128], [3.831, 0.161, 11.722], [5.512, 3.273, 8.283], [0.095, 1.511, 8.115], [10.53, 6.666, 11.446], [5.367, 0.42, 11.269], [2.463, 3.001, 13.589], [2.306, 5.734, 10.495], [6.562, 4.777, 5.758], [3.605, 0.119, 13.309], [7.573, 0.233, 12.625], [8.71, 9.955, 9.246], [9.449, 0.382, 8.017], [4.343, 6.039, 6.083], [8.344, 2.953, 5.28], [6.895, 0.927, 11.319], [5.41, 3.022, 9.868], [5.384, 7.163, 12.214], [0.892, 5.282, 6.953], [4.426, 1.811, 6.041], [4.299, 2.592, 7.464], [5.72, 2.302, 5.193], [8.288, 1.584, 22.4], [1.263, 10.34, 18.264], [3.035, 0.44, 22.819], [8.278, 8.548, 18.637], [4.787, 1.59, 22.4], [3.449, 8.456, 15.202], [6.341, 8.241, 15.999], [3.032, 5.694, 22.827], [1.284, 2.843, 20.821], [10.035, 8.133, 22.769], [9.414, 5.051, 16.714], [5.708, 6.79, 15.077], [1.726, 4.771, 15.06], [6.54, 0.44, 22.823], [10.755, 6.074, 14.975], [2.468, 1.395, 18.773], [1.174, 8.22, 17.778], [8.348, 1.172, 18.732], [7.31, 7.32, 17.431], [1.282, 5.369, 21.013], [4.783, 6.844, 22.397], [4.808, 0.101, 18.633], [10.036, 9.501, 21.29], [6.018, 2.429, 16.652], [3.81, 0.007, 15.328], [5.212, 4.093, 17.02], [8.528, 5.014, 18.473], [4.846, 9.245, 17.109], [10.033, 5.692, 22.83], [1.284, 1.586, 22.4], [6.536, 9.505, 21.294], [10.37, 1.572, 17.998], [6.535, 5.696, 22.826], [2.983, 4.254, 19.153], [7.906, 8.806, 14.691], [3.075, 9.452, 19.027], [8.287, 0.118, 21.002], [6.534, 2.882, 22.774], [10.036, 2.878, 22.782], [3.034, 9.507, 21.291], [3.032, 8.135, 22.763], [1.284, 8.095, 20.81], [8.286, 6.841, 22.399], [1.284, 0.122, 21.004], [10.034, 4.251, 21.308], [8.294, 2.841, 20.821], [6.531, 8.136, 22.769], [4.472, 1.184, 16.952], [4.786, 8.096, 20.811], [9.545, 6.846, 18.476], [1.433, 3.047, 18.642], [6.312, 1.537, 18.581], [8.092, 10.268, 17.349], [3.094, 8.026, 17.224], [10.134, 4.11, 19.199], [8.29, 8.09, 20.813], [4.784, 5.368, 21.014], [10.086, 8.357, 15.884], [4.788, 0.122, 21.007], [6.535, 4.256, 21.305], [3.037, 2.881, 22.774], [2.137, 10.359, 16.467], [8.067, 2.948, 17.644], [6.641, 4.774, 19.231], [1.283, 6.843, 22.396], [3.792, 4.774, 14.667], [4.75, 5.065, 18.638], [10.034, 0.435, 22.82], [4.36, 6.815, 18.061], [8.287, 5.368, 21.013], [3.032, 4.254, 21.303], [4.787, 2.844, 20.818], [6.55, 9.513, 19.245], [9.703, 2.848, 16.134], [5.916, 10.212, 15.028], [2.058, 6.189, 16.629], [9.86, 9.811, 19.181], [4.048, 6.874, 13.748], [4.814, 2.289, 14.744], [9.532, 0.14, 14.691], [1.321, 3.537, 16.651], [8.048, 7.197, 11.952], [7.597, 0.354, 14.464], [10.666, 6.758, 16.743]]}, "run_times": ["melt and quench of 2 cells with the learned potential PET-MAD, 64 runs (156 atoms): 2,221 to 5,518 s each on 4 vCPUs (AMD EPYC, Intel Xeon).", "r²SCAN relaxation, 127 runs (156 atoms): 96 to 543 s each on 16 vCPUs (AMD EPYC, Intel Xeon).", "HSE06 single point, 4 runs (156 atoms): 345 to 803 s each on 16 vCPUs (AMD EPYC, Intel Xeon)."]}